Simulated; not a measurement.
{"formula": "EuNi2B2C", "space_group": "I4/mmm", "property": "optical response and colour of a metal", "method": {"name": "r²SCAN", "program": "dft", "known_error": "In our tests on 21 metals, its reflectance near 633 nm missed the measured one by 4 percentage points in the median, but by 19 to 28 in copper, TiN and AuAl₂, and in an earlier test by 38 in VN."}, "notes": ["The spectrum is that of independent particles, without local fields or spin–orbit coupling. The free electrons' damping isn't calculated, but taken as 0.1 eV. The transitions between bands are smeared by 0.1 eV, and their lifetimes, which would smooth peaks and dips, are left out.", "A reflectance is a flat surface's at normal incidence, and the colour is that of its mirror reflection in daylight. They and ε are means over polarisations. The film is free-standing and has that mean ε, and the sunlight is AM1.5G. The sphere is far smaller than the wavelength, and a value for a range is a mean over photon energy. The dip is the lowest clear local minimum from 390 to 750 nm, and its place is only rough.", "These are the figures of the magnetic order that is given, and can change much with that order. The plasma energy and colour can be far off if the moments are false. r²SCAN misplaces the f levels of Eu, so the transitions from or to them are unreliable.", "The lowest plasmon is taken as the first energy at which ε₁ rises through zero with an ε₂ under 2, or under 5 if that zero is sharp. The strongest peak of energy loss can lie far higher. Over 8 eV ε₁ often grazes zero, so the plasmon can be many eV wide, and another zero could have counted. Its energy hasn't been tested against measurement.", "The remaining notes are on the crystal's structure and ground state.", "r²SCAN puts Eu's filled 4f levels too high, which narrows the gap of a compound of divalent Eu or closes it, and its volume can be 5% too small. It also binds trivalent Eu too weakly, by about 0.6 eV for each Eu atom beyond its usual error, in our test against measurement.", "r²SCAN can choose the wrong magnetic order in a metal."], "caution": "The crystal's structure or ground state is in some doubt; see the notes after the results.", "values": {"unscreened_plasma_energy_of_free_electrons_eV": 3.16, "polarisation_of_plasmon_and_onset": "across c", "lowest_plasmon_eV": 15.68, "interband_onset_eV": null, "reflectance_percent": {"450 nm": 53, "550 nm": 49, "633 nm": 50, "650 nm": 51}, "permittivity_at_633_nm": {"ε1": 1.0, "ε2": 18}, "dip_in_reflectance": {"wavelength_nm": 570, "reflectance_percent": 49}, "interband_ε2": {"0.5 eV": 42, "0.75 eV": 37, "1 eV": 26, "1.25 eV": 24, "1.5 eV": 22, "2 eV": 18, "3 eV": 12, "5 eV": 5.0}, "colour_CIELAB": {"L*": 76, "a*": 1, "b*": -3, "C*": 3}, "sunlight_absorbed_by_an_opaque_piece_percent": 45, "daylight_through_a_10_nm_film_percent": 25, "width_of_hyperbolic_range_eV": null, "absorption_of_a_small_sphere_in_water_um2_per_um3": {"400 to 700 nm": 17, "700 to 1350 nm": 6.0}, "mean_interband_ε2_from_800_to_2500_nm": 30}, "structure": {"cell": {"a": 3.652, "c": 10.009}, "sites": [["Eu", "2a", 0, 0, 0], ["Ni", "4d", 0, 0.5, 0.25], ["B", "4e", 0, 0, 0.3518], ["C", "2b", 0, 0, 0.5]], "relaxed_in": "r²SCAN", "starting_structure": "a calculated one from the Materials Project"}, "ground_state": {"method": "r²SCAN", "program": "dft", "energy_above_hull_meV_per_atom": 0, "magnetic_order": "antiferromagnetic", "kind_of_order_is_decided_in_this_method": false}, "notes_on_the_results": {"notes": ["The free electrons' plasma energy is 3.16 eV (3.3 across c and 2.8 along c). The plasmon is given for light polarised across c, where the crystal conducts best. That polarisation's ε₁ first rises through zero at 1.95 eV, but with an ε₂ of 14 that is too damped to count as a plasmon. The lowest zero that is sharp, or has little loss, is the plasmon at 15.68 eV.", "For light polarised across c, the ε₂ of the transitions between bands is already over 1 at 0.3 eV, the lowest energy that is looked at, so no onset is given. A clear window, in which it stays under 1 just above the plasmon, is looked for only where the plasmon lies under 5 eV.", "At 633 nm, depending on the polarisation, it reflects 47% across c and 57% along c, a contrast of 9 points by the unrounded values.", "Between 0.5 and 5 eV, a small sphere of it in water absorbs with its most prominent peak at 4.68 eV, where its cross-section for each volume is 77 μm² per μm³ and ε is −2.6 + 3.4i for the polarisation that absorbs most. The sphere's plasmon needs ε₁ near −3.5 and a small ε₂.", "From 0.48 eV to 1.94 eV, ε₁ is negative for one polarisation and positive for another, and that is the widest of several such stretches. But to count as hyperbolic it has to be larger in size than ε₂ in both, and no such range is 0.05 eV wide. Within that stretch it comes nearest at 0.67 eV, where ε is −9.1 + 44i across c and 12 + 36i along c.", "The order of its spins splits polarisations that the structure makes alike, so its contrast between polarisations and any hyperbolic range may owe something to that order, and aren't given as values.", "The remaining notes are on the crystal's structure and ground state.", "The magnetic order is undecided, since the lowest states are too close to rank with confidence."]}, "run_times": {"this_property": ["r²SCAN single point with independent-particle optics (12 atoms, 800 k-points, 400-point k-mesh for the optics, 154 bands, k·p interpolation between the k-points, spin-polarised): 2.5 min on 16 vCPUs (Intel Xeon)."]}}